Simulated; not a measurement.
{"formula": "Ag2PdO2", "space_group": "C2/m", "property": "refractive index and optical absorption", "method": {"name": "r²SCAN by independent particles, moved to HSE06's gap, without excitons, local fields, phonons or spin–orbit coupling", "program": "dft", "known_error": "In our tests on 54 crystals with direct gaps over 1.2 eV, it missed the refractive index measured below the gap by 3% on average, while Abbe numbers were about a quarter too high, and absorption near the edge was often only half the measured."}, "notes": ["The onsets share the error of HSE06's gap. We have no test on such crystals, and in our tests on nine compounds of Pd, Pt or Ir without moments, none an oxide, fluoride or chloride, HSE06 missed the measured gap by 0.3 eV on average, either way.", "Coordinates of k are in the reciprocal axes of the conventional cell.", "The remaining notes are on the crystal's structure and ground state.", "r²SCAN puts Cu's and Ag's filled d levels too high, so such a compound's gap is typically 0.8 to 1.5 eV too narrow, and can close."], "caution": "Some of these results are doubtful; see the notes after them.", "structure": {"cell": {"a": 10.014, "b": 2.996, "c": 5.104, "beta": 117.82}, "sites": [["Ag", "4i", 0.1785, 0, 0.7318], ["Pd", "2a", 0, 0, 0], ["O", "4i", 0.4003, 0, 0.7068]], "relaxed_in": "r²SCAN", "starting_structure": "a calculated one from the Alexandria database"}, "values": {"refractive_index_at_long_wavelengths": 3.15, "electronic_permittivity": 9.91, "refractive_index_at_589_nm": 4.1, "refractive_index_at_589_nm_by_polarisation": {"along b": 3.84, "at 12° from c": 3.89, "at 16° from a": 4.54}, "birefringence_at_long_wavelengths": 0.189, "birefringence_at_589_nm": 0.705, "abbe_number": null, "onset_of_direct_absorption_at_1_per_μm_eV": 1.94, "onset_above_band_gap_eV": 0.37, "onset_of_direct_absorption_at_10_per_μm_eV": 2.2, "direct_absorption_at_589_nm_per_μm": 6.9, "efficiency_of_an_ideal_solar_cell_0.5_μm_thick_by_direct_absorption_percent": 18.6}, "ground_state": {"method": "r²SCAN", "program": "dft", "energy_above_hull_meV_per_atom": 49, "magnetic_order": "none"}, "notes_on_the_results": {"notes": ["Every transition is moved up by 0.87 eV, which makes the least direct gap 1.92 eV, as in HSE06. The band gap in HSE06 is 1.57 eV, and without phonons nothing is absorbed between the two.", "The transition across r²SCAN's least direct gap, at a point near k = (0.16, 0, −0.2), is weak: its Kane energy 2|p|²/m is 0.22 eV, as a mean over polarisations. No transition at that point up to 3.0 eV higher has a mean Kane energy of 1 eV.", "Some polarisation reaches 1 per μm at 1.92 eV, and at 2.08 eV all of them do, a spread of 0.15 eV. The first polarisation lies at 52° from c and the last along b, 90° apart.", "Up to 9 eV, the mean ε₂, smoothed by 0.1 eV, has peaks of 13 at 2.6 eV and 14 at 3.5 eV.", "Light of 589 nm lies above the direct gap, so the index there is the real part of a complex one, which we haven't tested and which can change fast with the wavelength. The mean index rises by 0.5774 from 656 to 486 nm, for an Abbe number of 5.4, which doesn't count, since the crystal absorbs at or near those wavelengths.", "Sunlight (AM1.5G) offers 26.5 mA/cm² above the band gap of 1.57 eV, of which a film 500 nm thick on a mirror, with no reflection at its front, absorbs 16.0 by direct transitions. With only the radiative loss of a perfect absorber with that gap, a film's efficiency would be 18.6%. With so indirect a gap a real film also absorbs with a phonon's help, as silicon does, and could be far more efficient.", "The remaining notes are on the crystal's structure and ground state.", "Another structure of this formula, a measured one (COD 1509691) in space group Immm, lies 16 meV per atom below the crystal."]}, "run_times": {"this_property": ["HSE06 single point with band energies (5 atoms, 225 k-points, bands at 16 k-points): 14 s on 16 vCPUs (AMD EPYC).", "r²SCAN single point with independent-particle optics (5 atoms, 480 k-points, 240-point k-mesh for the optics, 55 bands, k·p interpolation between the k-points): 37 s on 4 vCPUs (AMD EPYC).", "r²SCAN single point with independent-particle optics (5 atoms, 480 k-points, 1 k-point for the optics, 13 empty bands): 13 s on 4 vCPUs (AMD EPYC).", "Together these used 7.1 vCPU-minutes."]}}